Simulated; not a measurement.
{"film": "amorphous In–Ga–Zn oxide (In:Ga:Zn = 2:1:1)", "defect": "none", "method": "Plane-wave PAW DFT in VASP 6.6.1, with the potentials In_d, Ga_d_GW, Zn, O and H, at 450 eV, in a periodic amorphous cell of about 72 metal atoms, made self-consistent at the one k-point (¼, ¼, ¼). Each run begins with a rough one in PBEsol, which in a charged cell gives a BRMIX warning, as it starts from neutral atoms. Every run is a single point at a structure that r²SCAN relaxed in our DFT code, in a cell that a learned potential had quenched. r²SCAN and LAK are meta-GGAs, and HSE06 is a screened hybrid. A quadrupole coupling, as NMR sees it, is C_Q = eQV_zz/h, where V_zz is the largest principal value in size of the electric field gradient at the nucleus, with the atoms at rest and no spin. η is that tensor's asymmetry, from 0 to 1, and near 1 the sign of C_Q means little. Q is 2.85783 for ²H, −25.58 for ¹⁷O, 772 for ¹¹⁵In, 107 for ⁷¹Ga and 122 for ⁶⁷Zn, in mb (Pyykkö, Mol. Phys. 116, 1328, 2018), the last good to 8%. The cores are frozen, so their polarisation is left out. Semicore r²SCAN frees the s and p shells under the metals' d shells, with their _sv_GW potentials at 520 eV. In, Ga and Zn count as bonded to O within 2.65, 2.35 and 2.5 Å, and to H within 2.45, 2.2 and 2.25, and H to O within 1.3.", "film's_making": "The film is modelled by 8 cubic, periodic and stoichiometric cells of 171 atoms, with no surface and no hydrogen of their own. A learned potential cooled each from a melt, at 10 K/ps from 1,900 to 700 K, at no pressure. r²SCAN relaxed the cells to zero pressure, though a cube keeps a shear stress of about 1 GPa, and aged them: it put a vacancy (neutral, and +2) or a proton at each O, or a hydride beside each metal atom, relaxed, undid that and relaxed again, and kept any form that was over 0.04 eV lower with no O–O or metal–metal bond. A wider search can still find lower ones. A sputtered or ALD film isn't made so, and its structure may differ.", "known_errors": "Against PySCF's r²SCAN with all electrons in 11 small molecules, the gradients at In, Ga and Zn were on average 10 to 12% too small with the usual potentials, and 2 to 4% with semicore ones, which free the next s and p shells. With either they were about 4% too small at O, and 3% too large at H. In four cells of amorphous InGaZnO₄, semicore potentials raised In's by 10%, Ga's by 9% and Zn's by 4%. No value here is corrected for that. In five defects' cells with the usual potentials, a cutoff of 600 eV or four k-points moved an element's in r²SCAN by under 1% on average. No larger cell was tried, and no second code has repeated a film.", "lab_check": "Against seven measured couplings of Zn, Ga and O in crystalline oxides and hydroxides, r²SCAN's median miss was 20%, which misses our bar of 15%, LAK's 20% and HSE06's 18%. r²SCAN's were 20 to 26% too small at three Ga, 43% at the one Zn, and up to 17% too large at three O. With semicore potentials, which we tried afterwards, its median miss was 18%. We found none at In or H, or in a film.", "series": "Quadrupole couplings: perfect cells of amorphous In–Ga–Zn oxide (In:Ga:Zn = 2:1:1)", "cell": {"name": "cell 3", "atoms": "In36 Ga18 Zn18 O99", "side_Å": 13.0, "film's_density_g/cm³": 6.1}, "¹¹⁵In": {"columns": "the atom (and its neighbours), its shortest and longest bonds in Å, C_Q in MHz in r²SCAN, LAK, HSE06 and semicore r²SCAN, and η in r²SCAN", "rows": ["0 (5 O) 2.04 2.45 -191 -189 -203 -217 0.92", "1 (5 O) 2.05 2.29 170 168 181 164 0.59", "2 (6 O) 2.14 2.26 -131 -130 -139 -142 0.88", "3 (6 O) 2.07 2.32 -212 -210 -223 -237 0.21", "4 (6 O) 2.03 2.22 -118 -117 -123 -116 0.65", "5 (6 O) 2.19 2.27 -109 -107 -116 -130 0.52", "6 (6 O) 2.11 2.47 -93 -92 -98 -109 0.51", "7 (6 O) 2.05 2.45 316 314 332 343 0.82", "8 (5 O) 2.03 2.22 239 237 251 249 0.79", "9 (6 O) 2.09 2.26 143 144 151 156 0.27", "10 (6 O) 2.08 2.47 -223 -221 -236 -245 0.93", "11 (5 O) 2.05 2.18 -242 -239 -256 -261 0.63", "12 (6 O) 2.09 2.41 -188 -185 -197 -207 0.93", "13 (5 O) 2.05 2.26 186 184 198 202 0.81", "14 (5 O) 2.09 2.36 -149 -148 -158 -162 0.76", "15 (6 O) 2.12 2.48 155 152 162 168 0.84", "16 (6 O) 2.14 2.28 173 171 183 192 0.31", "17 (6 O) 2.09 2.29 -93 -94 -100 -102 0.58", "18 (6 O) 2.13 2.34 197 195 209 231 0.42", "19 (5 O) 2.11 2.19 261 259 273 286 0.11", "20 (4 O) 2.04 2.16 -260 -259 -277 -284 0.96", "21 (5 O) 2.05 2.21 292 290 309 321 0.76", "22 (6 O) 2.09 2.34 -254 -254 -268 -276 0.36", "23 (6 O) 2.07 2.31 -218 -216 -231 -228 0.57", "24 (5 O) 2.07 2.26 -71 -69 -74 -75 0.38", "25 (5 O) 2.07 2.30 -199 -197 -209 -206 0.16", "26 (5 O) 2.01 2.45 -403 -400 -430 -432 0.29", "27 (5 O) 2.08 2.18 -146 -145 -154 -170 0.36", "28 (5 O) 2.08 2.29 -227 -225 -240 -242 0.36", "29 (6 O) 2.14 2.26 166 162 176 188 0.67", "30 (6 O) 2.07 2.54 -302 -300 -318 -333 0.69", "31 (5 O) 2.06 2.43 230 227 242 259 0.38", "32 (6 O) 2.09 2.40 245 244 255 257 0.33", "33 (5 O) 2.05 2.26 174 174 181 189 0.39", "34 (6 O) 2.08 2.31 139 139 149 153 0.78", "35 (6 O) 2.06 2.61 305 301 319 336 0.70"], "mean_size_of_C_Q_MHz": {"all": {"r²SCAN": 201, "LAK": 199, "HSE06": 212, "semicore r²SCAN": 219}, "the 15 with 5 O": {"r²SCAN": 212, "LAK": 210, "HSE06": 224, "semicore r²SCAN": 229}, "the 20 with 6 O": {"r²SCAN": 189, "LAK": 187, "HSE06": 199, "semicore r²SCAN": 207}}}, "⁷¹Ga": {"columns": "the atom (and its neighbours), its shortest and longest bonds in Å, C_Q in MHz in r²SCAN, LAK, HSE06 and semicore r²SCAN, and η in r²SCAN", "rows": ["36 (4 O) 1.82 1.88 17.9 17.8 18.6 19.4 0.37", "37 (5 O) 1.89 2.00 -12.2 -12.3 -12.8 -13.6 0.92", "38 (4 O) 1.81 1.94 19.7 19.8 20.7 21.4 0.54", "39 (4 O) 1.82 1.89 8.2 8.2 8.7 8.6 0.64", "40 (4 O) 1.83 1.88 -13.7 -13.7 -14.3 -14.8 0.67", "41 (5 O) 1.87 2.02 16.8 16.9 17.4 18.5 0.93", "42 (4 O) 1.83 1.92 -18.0 -18.1 -18.7 -19.6 0.85", "43 (5 O) 1.83 2.23 13.9 14.1 14.4 14.4 0.62", "44 (4 O) 1.87 1.93 26.5 26.6 27.3 28.9 0.66", "45 (4 O) 1.84 1.86 -10.0 -10.1 -10.6 -10.6 0.83", "46 (5 O) 1.84 2.21 -18.6 -18.9 -19.3 -20.2 0.78", "47 (4 O) 1.80 1.89 18.5 18.4 19.2 20.2 0.89", "48 (4 O) 1.80 1.91 21.5 21.5 22.2 23.6 0.63", "49 (6 O) 1.90 2.27 10.0 10.1 10.2 10.7 0.28", "50 (5 O) 1.84 2.27 11.9 12.1 12.2 13.1 0.56", "51 (4 O) 1.81 1.87 12.3 12.2 12.9 12.9 0.77", "52 (4 O) 1.80 1.90 17.3 17.4 17.8 19.0 0.57", "53 (4 O) 1.85 1.89 -8.4 -8.5 -8.7 -9.3 0.18"], "mean_size_of_C_Q_MHz": {"all": {"r²SCAN": 15.3, "LAK": 15.4, "HSE06": 15.9, "semicore r²SCAN": 16.6}, "the 12 with 4 O": {"r²SCAN": 16.0, "LAK": 16.0, "HSE06": 16.6, "semicore r²SCAN": 17.4}, "the 5 with 5 O": {"r²SCAN": 14.7, "LAK": 14.9, "HSE06": 15.2, "semicore r²SCAN": 16.0}}}, "⁶⁷Zn": {"columns": "the atom (and its neighbours), its shortest and longest bonds in Å, C_Q in MHz in r²SCAN, LAK, HSE06 and semicore r²SCAN, and η in r²SCAN", "rows": ["54 (4 O) 1.88 2.06 20.9 21.4 21.4 -21.0 0.92", "55 (4 O) 1.89 2.05 -11.4 -11.5 -12.0 -11.7 0.25", "56 (5 O) 1.89 2.49 -23.7 -24.0 -24.5 -24.5 0.47", "57 (4 O) 1.95 2.06 -19.6 -19.9 -20.3 -21.0 0.86", "58 (4 O) 1.92 2.01 26.5 27.0 26.9 26.7 0.12", "59 (5 O) 1.93 2.28 -19.9 -20.2 -20.6 -20.2 0.64", "60 (4 O) 1.88 2.06 20.1 20.4 20.7 20.5 0.56", "61 (4 O) 1.97 2.04 18.2 18.6 18.5 18.8 0.77", "62 (4 O) 1.90 2.09 27.0 27.2 27.4 27.9 0.59", "63 (3 O) 1.90 1.94 53.7 54.6 53.9 56.5 0.04", "64 (4 O) 1.86 2.11 -26.0 -26.2 -27.3 -25.9 0.90", "65 (4 O) 1.97 2.11 13.2 13.4 13.5 13.7 0.66", "66 (4 O) 1.90 2.08 -24.2 -24.6 -25.4 -25.9 0.49", "67 (4 O) 1.91 2.01 -17.2 -17.3 -18.0 -17.5 0.70", "68 (4 O) 1.95 2.26 22.7 23.2 23.0 23.6 0.15", "69 (4 O) 1.88 2.02 21.4 21.7 21.6 22.4 0.76", "70 (4 O) 1.94 2.05 22.1 22.5 22.5 22.2 0.50", "71 (4 O) 1.92 2.13 20.5 21.0 21.1 20.0 0.14"], "mean_size_of_C_Q_MHz": {"all": {"r²SCAN": 22.7, "LAK": 23.1, "HSE06": 23.3, "semicore r²SCAN": 23.3}, "the 15 with 4 O": {"r²SCAN": 20.7, "LAK": 21.1, "HSE06": 21.3, "semicore r²SCAN": 21.3}}}, "¹⁷O": {"columns": "the atom (and its neighbours), its shortest and longest bonds in Å, C_Q in MHz in r²SCAN, LAK, HSE06 and semicore r²SCAN, and η in r²SCAN", "rows": ["72 (In2GaZn) 2.04 2.11 3.16 2.97 3.31 3.15 0.50", "73 (InGa2) 1.83 2.13 5.53 5.16 5.73 5.54 0.53", "74 (In2Ga) 1.84 2.12 4.78 4.42 5.04 4.78 0.44", "75 (InGaZn) 1.90 2.05 5.76 5.46 5.94 5.74 0.19", "76 (GaZn3) 1.88 2.09 3.71 3.59 3.79 3.71 0.21", "77 (In2Ga) 1.84 2.15 5.76 5.25 6.05 5.75 0.27", "78 (Ga3) 1.87 1.93 4.23 3.92 4.41 4.25 0.18", "79 (InZn2) 1.88 2.09 4.09 3.81 4.31 4.10 0.70", "80 (In2Ga) 1.90 2.14 4.13 3.98 4.28 4.12 0.81", "81 (In3Ga) 1.86 2.44 -2.16 -2.05 -2.26 -2.17 0.79", "82 (In2Zn) 1.90 2.13 5.39 5.07 5.62 5.37 0.88", "83 (In2Ga2) 1.88 2.41 -3.75 -3.59 -3.88 -3.75 0.42", "84 (In2GaZn) 1.83 2.31 3.05 2.95 3.19 3.06 0.89", "85 (In4) 2.12 2.47 3.08 2.91 3.24 3.07 0.79", "86 (In3Zn) 2.00 2.26 3.20 3.01 3.36 3.18 0.88", "87 (In2GaZn) 1.87 2.54 3.41 3.21 3.52 3.39 0.71", "88 (In2GaZn) 1.93 2.24 -1.22 -1.23 -1.17 -1.22 0.40", "89 (InZn3) 2.00 2.11 2.60 -2.46 2.72 2.59 0.96", "90 (InZn3) 1.94 2.18 -1.81 -1.73 -1.84 -1.80 0.36", "91 (InGa2) 1.82 2.11 3.36 3.07 3.59 3.37 0.85", "92 (In3Zn) 1.97 2.37 2.43 2.23 2.60 2.42 0.75", "93 (In2Ga2) 1.89 2.45 3.15 3.00 3.27 3.15 0.52", "94 (In3Ga) 1.92 2.45 1.86 1.80 1.90 1.86 0.35", "95 (InGaZn) 1.80 2.17 3.85 3.63 4.01 3.85 0.33", "96 (In2GaZn) 1.85 2.41 -2.99 -2.82 -3.13 -3.00 0.68", "97 (In3) 2.07 2.14 5.29 4.96 5.52 5.29 0.55", "98 (In2Zn2) 1.97 2.32 1.24 1.17 1.37 1.25 0.12", "99 (InGa2) 1.83 2.23 5.69 5.27 5.92 5.70 0.33", "100 (In4) 2.17 2.26 2.61 2.35 2.84 2.61 0.69", "101 (InGaZn) 1.84 2.09 5.70 5.25 5.95 5.71 0.24", "102 (InGa2Zn) 1.87 2.31 3.43 3.32 3.54 3.43 0.97", "103 (In3) 2.04 2.09 6.00 5.55 6.29 6.00 0.36", "104 (In2Ga2) 1.88 2.47 -2.53 -2.48 -2.52 -2.54 0.81", "105 (In2Ga) 1.91 2.14 6.23 5.86 6.45 6.22 0.68", "106 (In3) 2.09 2.12 4.53 4.18 4.76 4.53 0.15", "107 (InGaZn) 1.86 2.10 5.13 4.84 5.32 5.14 0.36", "108 (InGaZn) 1.82 2.18 -3.55 -3.26 -3.78 -3.56 0.96", "109 (In2Zn) 1.95 2.16 2.13 1.99 2.16 2.10 0.18", "110 (In2Ga) 1.80 2.15 5.25 4.75 5.56 5.26 0.56", "111 (In3Ga) 1.91 2.36 3.22 3.08 3.29 3.20 0.68", "112 (In4) 2.17 2.24 2.43 2.31 2.51 2.42 0.46", "113 (InGa2Zn) 1.83 2.27 -3.49 -3.37 -3.58 -3.50 0.94", "114 (In2Ga) 1.80 2.15 5.61 5.20 5.88 5.62 0.10", "115 (In3Zn) 1.97 2.26 1.93 1.77 2.08 1.93 0.74", "116 (In3Ga) 1.85 2.36 -2.51 -2.38 -2.60 -2.51 0.11", "117 (InGa2) 1.84 2.06 5.23 4.80 5.51 5.24 0.33", "118 (InGa2) 1.89 2.09 4.30 3.95 4.55 4.31 0.53", "119 (In4) 2.17 2.32 -2.90 -2.75 -3.04 -2.87 0.16", "120 (InGaZn2) 1.88 2.40 3.85 3.60 3.99 3.85 0.87", "121 (In2Ga) 1.85 2.14 4.30 4.04 4.51 4.30 0.25", "122 (In2GaZn) 1.87 2.43 -2.72 -2.48 -2.86 -2.73 0.27", "123 (In3Zn) 1.97 2.34 -2.03 -1.88 -2.21 -2.03 0.54", "124 (In4) 2.10 2.33 2.45 2.37 2.52 2.42 0.57", "125 (In2GaZn) 1.90 2.29 -2.99 -2.85 -3.18 -2.98 0.64", "126 (In2Ga) 1.82 2.13 6.16 5.71 6.40 6.17 0.39", "127 (In4) 2.08 2.26 2.28 -2.17 2.42 2.27 0.98", "128 (InGaZn2) 1.92 2.26 3.04 2.87 3.19 3.03 0.41", "129 (Ga2Zn2) 1.89 2.06 -2.09 -1.95 -2.24 -2.11 0.91", "130 (In2Ga) 1.86 2.18 -4.64 -4.33 -4.86 -4.64 0.78", "131 (In2Zn2) 1.96 2.22 2.20 2.15 2.21 2.18 0.78", "132 (InGaZn2) 1.88 2.25 -2.48 -2.32 -2.61 -2.49 0.92", "133 (In2GaZn) 1.93 2.23 -3.67 -3.51 -3.87 -3.66 0.90", "134 (In3Ga) 1.84 2.61 4.81 4.42 5.07 4.83 0.10", "135 (InGaZn2) 1.91 2.16 -3.04 -2.87 -3.12 -3.04 0.02", "136 (InGaZn) 1.85 2.19 3.47 3.22 3.65 3.47 0.47", "137 (In3Ga) 1.88 2.45 2.68 2.55 2.81 2.67 0.84", "138 (InGa2Zn) 1.88 2.28 2.79 2.63 2.91 2.79 0.42", "139 (In3) 2.05 2.09 4.75 4.36 5.02 4.74 0.29", "140 (GaZn2) 1.81 1.98 4.23 -3.96 4.41 4.23 0.99", "141 (In3Ga) 1.99 2.44 -2.54 -2.39 -2.65 -2.54 0.72", "142 (GaZn2) 1.83 1.93 4.89 4.45 5.10 4.89 0.30", "143 (In2GaZn) 1.83 2.27 2.28 2.19 2.31 2.26 0.73", "144 (GaZn3) 1.84 2.49 4.35 4.06 4.48 4.34 0.54", "145 (In4) 2.13 2.29 -2.05 -1.93 -2.13 -2.02 0.39", "146 (InGaZn) 1.84 2.14 -3.48 -3.34 -3.61 -3.48 0.77", "147 (In2GaZn) 1.90 2.28 1.78 1.67 1.89 1.78 0.69", "148 (In4) 2.16 2.22 -1.22 -1.17 -1.26 -1.20 0.56", "149 (InGaZn) 1.86 2.05 5.83 5.43 6.08 5.84 0.35", "150 (In3Zn) 2.04 2.25 -3.98 -3.77 -4.20 -3.97 0.22", "151 (In4) 2.15 2.27 1.74 -1.70 1.80 1.73 0.96", "152 (InGaZn) 1.84 2.05 4.45 4.15 4.63 4.46 0.29", "153 (In3Zn) 2.01 2.21 4.27 3.98 4.49 4.27 0.07", "154 (In2Zn2) 1.92 2.17 0.74 0.75 -0.73 0.72 0.89", "155 (In3Zn) 2.05 2.29 -2.83 -2.66 -2.95 -2.80 0.80", "156 (InGaZn2) 1.85 2.20 2.90 2.78 3.04 2.91 0.85", "157 (In3) 2.04 2.14 4.21 3.77 4.55 4.22 0.25", "158 (In3) 2.07 2.12 2.83 2.52 3.06 2.83 0.26", "159 (In2Ga) 1.87 2.10 4.13 3.76 4.36 4.14 0.03", "160 (In2GaZn) 1.87 2.26 2.28 2.26 2.29 2.28 0.69", "161 (InGaZn) 1.92 2.08 4.43 4.14 4.64 4.43 0.19", "162 (InGaZn) 1.84 2.03 3.73 3.44 3.94 3.74 0.49", "163 (InGaZn) 1.89 2.12 6.54 6.22 6.71 6.54 0.20", "164 (InGa2) 1.83 2.10 5.07 4.62 5.31 5.07 0.51", "165 (In2Zn) 1.93 2.21 1.87 1.67 2.06 1.89 0.64", "166 (In3) 2.09 2.14 3.64 3.39 3.79 3.65 0.43", "167 (In3) 2.07 2.11 3.80 3.47 4.01 3.79 0.69", "168 (In2Ga) 1.81 2.17 4.91 4.49 5.16 4.91 0.61", "169 (In3) 2.05 2.11 5.31 4.91 5.61 5.30 0.42", "170 (In3Zn) 1.98 2.48 -0.99 -1.00 0.97 0.97 0.99"], "mean_size_of_C_Q_MHz": {"all": {"r²SCAN": 3.57, "LAK": 3.34, "HSE06": 3.73, "semicore r²SCAN": 3.56}, "the 45 with 3 metals": {"r²SCAN": 4.63, "LAK": 4.29, "HSE06": 4.85, "semicore r²SCAN": 4.63}, "the 54 with 4 metals": {"r²SCAN": 2.68, "LAK": 2.55, "HSE06": 2.8, "semicore r²SCAN": 2.68}}}, "run_times": ["r²SCAN ground state, with core levels and field gradients, in VASP (171 atoms): 623 s on 16 vCPUs (Intel Xeon).", "LAK ground state, with core levels and field gradients, in VASP (171 atoms): 622 s on 16 vCPUs (AMD EPYC).", "HSE06 ground state, with core levels and field gradients, in VASP (171 atoms): 3,424 s on 16 vCPUs (AMD EPYC).", "semicore r²SCAN ground state, with core levels and field gradients, in VASP (171 atoms): 2,305 s on 16 vCPUs (AMD EPYC)."]}